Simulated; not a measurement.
{"formula": "Bi3InS6", "space_group": "Cmc2_1", "property": "surface energy and band edges", "of": {"face": "(1 3 0)", "termination": "half a plane of Bi, with S at 0.29 Å beneath it as cut"}, "method": {"name": "r²SCAN+rVV10 on a slab", "program": "dft"}, "notes": ["The cut leaves half of one plane on each side, and a face that ends in a whole plane can have very different values.", "The cut breaks 11.7 Bi–S (2.77 to 2.92 Å) and 1.7 In–S (2.47 Å) bonds per nm², for the two new faces together.", "The slab is bare and stoichiometric. A learned potential (PET-OMat) chose its cut and starting positions, from which r²SCAN+rVV10 relaxed it, with its middle held.", "The values leave out spin–orbit coupling.", "The remaining notes are on the crystal's structure and ground state.", "Without spin–orbit coupling, the gap in r²SCAN+rVV10 of a compound of Pb, Bi or Po can be far wider than the real one, as it is in PbTe and Bi₂Te₃.", "With spin–orbit coupling a gap in r²SCAN+rVV10 is usually too narrow, so it needn't be nearer the real one than the gap without."], "caution": "Some of these results are doubtful; see the notes after them.", "values": {"surface_energy_J_per_m2": null, "ionisation_energy_eV": null, "electron_affinity_eV": null}, "structure": {"cell": {"a": 11.064, "b": 13.673, "c": 6.662}, "sites": [["Bi", "4a", 0, 0.0997, 0], ["Bi", "8b", 0.1879, 0.3968, 0.0693], ["In", "4a", 0, 0.3024, 0.6058], ["S", "4a", 0, 0.2775, 0.2459], ["S", "4a", 0, 0.4632, 0.7747], ["S", "8b", 0.1617, 0.03, 0.2828], ["S", "8b", 0.1707, 0.2299, 0.7981]], "relaxed_in": "r²SCAN+rVV10", "starting_structure": "a calculated one from the Alexandria database", "slab": {"atoms": 100, "thickness_A": 21.1, "surface_cell": {"a": 6.66, "b": 17.95, "gamma": 90.0}}}, "ground_state": {"method": "r²SCAN+rVV10", "program": "dft", "energy_above_hull_meV_per_atom": 61, "magnetic_order": "none"}, "notes_on_the_results": {"notes": ["More than 3.5 Å below the face, neighbouring atoms move 1.0 Å against each other as the slab relaxes, so it may no longer be a piece of this crystal. So its figures are unreliable, and none is given as a value."], "on_the_method": {"known_error": "None applies, since it gives no value."}}, "run_times": {"this_property": ["The learned potential PET-OMat, first guess at the structure, which DFT may not use (20 atoms): 7 s on 4 vCPUs (AMD EPYC).", "The learned potential PET-OMat, screening and relaxations of candidate slabs, 3 runs (at most 128 atoms): from 96 s (1 face) to 7.2 min (13 faces) on 16 vCPUs, summing to 10 min.", "r²SCAN+rVV10 relaxation in a fixed cell, 10 runs (cell with vacuum): from 24 s (40 atoms, 6 k-points, 5 steps) to 2.5 min (100 atoms, 3 k-points, 12 steps) on 16 vCPUs, summing to 9.4 min.", "r²SCAN+rVV10 single point, 13 runs (cell with vacuum): from 9 s (40 atoms, 4 k-points) to 91 s (100 atoms, 8 k-points) on 16 vCPUs, summing to 8.0 min.", "r²SCAN+rVV10 single point, 4 runs: from 20 s (20 atoms, 36 k-points) to 37 s (20 atoms, 48 k-points) on 4 vCPUs, summing to 1.9 min.", "r²SCAN+rVV10 single point with band energies, 5 runs (cell with vacuum): from 68 s (60 atoms, 8 k-points, bands at 14 k-points) to 3.5 min (100 atoms, 8 k-points, bands at 14 k-points) on 16 vCPUs, summing to 11 min.", "r²SCAN+rVV10 single point with band energies (20 atoms, 16 k-points, bands at 1 k-point): 14 s on 4 vCPUs (AMD EPYC).", "HSE06 single point with band energies (20 atoms, 16 k-points, bands at 5 k-points): 67 s on 16 vCPUs (AMD EPYC).", "HSE06 single point, 4 runs (cell with vacuum): from 53 s (40 atoms, 4 k-points) to 81 s (60 atoms, 2 k-points) on 16 vCPUs (AMD EPYC), summing to 4.4 min.", "Together these used 12 vCPU-hours.", "These runs were for 5 cuts of its faces together."]}}